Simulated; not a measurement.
{"formula": "Ca2Ti6O11N2", "space_group": "Cm", "property": "band gap", "method": {"name": "HSE06, without phonons or spin–orbit coupling, but for the values that name the coupling", "program": "dft", "known_error": "In our tests on 25 oxides of early transition metals to which it gave 2 to 4 eV, HSE06 missed the measured gap, mostly an edge of absorption, by 0.4 eV on average, and was usually too wide."}, "notes": ["HSE06's band edges were sought on its k-mesh, at points where the ground state's bands lie at or near their edges, and where its own levels pointed to a narrower gap. So a place that symmetry doesn't fix is usually taken from those bands, and is only rough.", "Coordinates of k are in the reciprocal axes of the conventional cell."], "caution": "The crystal's structure or ground state is in some doubt; see the notes after the results.", "structure": {"cell": {"a": 14.824, "b": 3.735, "c": 9.497, "beta": 101.16}, "sites": [["Ca", "2a", 0, 0, 0], ["Ca", "2a", 0.0825, 0, 0.5377], ["Ti", "2a", 0.3088, 0, 0.0493], ["Ti", "2a", 0.3665, 0, 0.3762], ["Ti", "2a", 0.4213, 0, 0.6986], ["Ti", "2a", 0.6588, 0, 0.8742], ["Ti", "2a", 0.6914, 0, 0.2405], ["Ti", "2a", 0.7685, 0, 0.555], ["O", "2a", 0.1734, 0, 0.9176], ["O", "2a", 0.2284, 0, 0.2306], ["O", "2a", 0.2845, 0, 0.5771], ["O", "2a", 0.3792, 0, 0.922], ["O", "2a", 0.4074, 0, 0.2063], ["O", "2a", 0.5326, 0, 0.8315], ["O", "2a", 0.5893, 0, 0.1073], ["O", "2a", 0.6499, 0, 0.4153], ["O", "2a", 0.6758, 0, 0.6935], ["O", "2a", 0.7703, 0, 0.0481], ["O", "2a", 0.8881, 0, 0.706], ["N", "2a", 0.4688, 0, 0.5328], ["N", "2a", 0.8249, 0, 0.3929]], "relaxed_in": "r²SCAN", "starting_structure": "a calculated one from the Alexandria database"}, "values": {"band_gap_eV": 3.37, "gap_type": "indirect", "valence_top_at": "near k = (0, 0.33, 0)", "conduction_bottom_at": "Γ", "least_direct_gap_eV": 3.48, "least_direct_gap_at": "Γ", "band_gap_with_spin_orbit_eV": 3.37}, "ground_state": {"method": "r²SCAN", "program": "dft", "energy_above_hull_meV_per_atom": 88, "band_gap_eV": 2.41, "magnetic_order": "none"}, "notes_on_the_results": {"notes": ["Spin–orbit coupling doesn't change the gap in r²SCAN on this structure, and so is taken not to change HSE06's.", "The remaining notes are on the crystal's structure and ground state.", "Another structure of this formula, one from the Materials Project in space group Cm too but with its atoms arranged differently, lies 19 meV per atom below the crystal."]}, "run_times": {"this_property": ["HSE06 single point with band energies (21 atoms, 36 k-points, bands at 4 k-points): 36 s on 16 vCPUs (Intel Xeon).", "r²SCAN+SOC single point with band energies (21 atoms, 36 k-points, with a search for the band edges over many further k-points): 2.8 min on 16 vCPUs (Intel Xeon).", "Together these used 54 vCPU-minutes.", "Of these, the runs added for a study of the band edges with spin–orbit coupling (methods run: r²SCAN+SOC) used 45 vCPU-minutes.", "A calculation may also rest on runs that weren't added for it."]}}